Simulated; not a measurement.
{"material": "amorphous Ge₀.₉Dy₀.₁O₁.₉₅ on 4H-SiC", "family": "amorphous insulators on GaN and silicon carbide", "design": {"channel": "4H-SiC", "host": "Ge", "guest": "Dy", "share": 0.1, "nitrogen": 0}, "what": "one cell of amorphous Ge₀.₉Dy₀.₁O₁.₉₅", "formula": "Dy4Ge34O74", "method": "Quenched from the melt with the learned potential PET-MAD, which also gave the vibrations, and relaxed with its cell in r²SCAN (our DFT code). The gap with vibrations is from one snapshot, so its difference from the gap at rest is noisy. A gap is at Γ. It passes over one filled level for every 20 anions, and up to as many empty ones that are spread over fewer than ten atoms. The optical permittivity is from r²SCAN in VASP.", "check_against_measurements": {"summary": "Barriers for holes were compared with 18 photoemission values from three groups, mostly of simple oxides on GaN. A change of insulator within one group's values was 0.63 eV off, against 1.03 eV for predicting no change, but among the metal oxides alone it was hardly better than predicting no change. Barriers for electrons failed the same check (1.6 eV off, no better than no change), and oxynitrides, the interface's own dipole and the other properties are unchecked.", "properties": {"barrier for holes": {"bar": "missed, with an error in a change of 0.63 eV, where 0.5 was allowed and predicting no change gives 1.03", "least_change_taken_as_resolved": "0.65 eV"}}, "failed": {"barrier for electrons": "an error in a change of 1.63 eV, against a bar of 0.50 and 1.60 for predicting no change"}}, "known_limit": "Against 12 measured cases on GaN and SiC, ten of this method's conduction edges were within about 0.8 eV, as often high as low. MgO's was about 3 eV too low, and that of an oxide of Al and Ti 1.5 eV too high. So a change in the barrier for electrons between insulators was no better than predicting none. Where our DFT code holds a lanthanide's 4f shell in the core, it uses pslibrary's PAW files with an added f projector. That projector was set by agreement with VASP, so a repeat in VASP isn't wholly independent.", "caveats": ["The learned potential treated Dy as Y. DFT has Dy with its 4f shell in the core, so the edges leave out any 4f levels.", "By our own rule, a cell is partly crystallised if its cations' strongest Bragg peak is over half a perfect crystal's. Glassy ones have 0.15 to 0.4 of it, and some lie between.", "The hybrid's gaps of these glasses can miss those of real films by about 2 eV either way. Silica's is 9.9 eV against a measured 8.9 (Afanas'ev and Stesmans, 2000), and MgO's barriers on GaN are 2.3 eV for holes and 0.1 for electrons, against a measured 1.2 and 2.8 (Supardan and colleagues, 2019)."], "quench_ps": 15.3, "partly_crystallised": false, "density_g_cm3": 4.277, "optical_permittivity_zz": 2.813, "gap_ev": {"r2scan": 3.063, "hse06": 4.215, "dielectric_dependent_pbe0": 6.055, "dielectric_dependent_pbe0_with_vibrations": 6.071}, "cations": {"Dy": {"anions_around": 6.75, "median_bond_angstrom": 2.336}, "Ge": {"anions_around": 4.029, "median_bond_angstrom": 1.751}}, "largest_force_left_ev_angstrom": 0.033, "structure_from_learned_potential": {"lattice_angstrom": [[11.905, 0.0, 0.0], [0.0, 11.905, 0.0], [0.0, 0.0, 11.905]], "sites_fractional": [["O", 0.5015, 0.33, 0.728], ["O", 0.1552, 0.4681, 0.522], ["O", 0.7302, 0.7782, 0.1722], ["O", 0.6361, 0.539, 0.7645], ["Ge", 0.5995, 0.9742, 0.4234], ["Ge", 0.9409, 0.7106, 0.5425], ["Ge", 0.1762, 0.6778, 0.2555], ["Ge", 0.8687, 0.4357, 0.0309], ["O", 0.2489, 0.3762, 0.0874], ["O", 0.0754, 0.1503, 0.5348], ["O", 0.0499, 0.9389, 0.4226], ["Ge", 0.3763, 0.9928, 0.5989], ["O", 0.5445, 0.9381, 0.8808], ["O", 0.7063, 0.9752, 0.7143], ["O", 0.7744, 0.3057, 0.4775], ["Ge", 0.0886, 0.0345, 0.7957], ["Ge", 0.5765, 0.1999, 0.2571], ["O", 0.266, 0.7381, 0.1429], ["O", 0.0743, 0.7403, 0.5957], ["Ge", 0.3708, 0.6575, 0.4085], ["O", 0.7846, 0.9346, 0.9349], ["Ge", 0.2969, 0.4827, 0.0048], ["O", 0.4005, 0.1176, 0.6751], ["Ge", 0.7314, 0.8617, 0.6203], ["O", 0.2086, 0.1484, 0.0572], ["O", 0.2423, 0.7245, 0.3795], ["Ge", 0.3841, 0.739, 0.6604], ["O", 0.8473, 0.1422, 0.6251], ["O", 0.462, 0.6897, 0.7749], ["O", 0.8042, 0.3098, 0.9949], ["O", 0.9418, 0.4242, 0.1671], ["O", 0.925, 0.56, 0.5555], ["O", 0.0256, 0.1664, 0.7743], ["Ge", 0.6682, 0.3924, 0.423], ["O", 0.6304, 0.7567, 0.6408], ["O", 0.0792, 0.9608, 0.6704], ["O", 0.4085, 0.1862, 0.9162], ["O", 0.5958, 0.4512, 0.5384], ["O", 0.3536, 0.4249, 0.8806], ["Ge", 0.2977, 0.0985, 0.9532], ["Ge", 0.4888, 0.9267, 0.0142], ["Ge", 0.6166, 0.423, 0.684], ["O", 0.4195, 0.1663, 0.4518], ["O", 0.7314, 0.3352, 0.7078], ["O", 0.5971, 0.1973, 0.5712], ["O", 0.8576, 0.7904, 0.6389], ["O", 0.5875, 0.9762, 0.1118], ["O", 0.9263, 0.8585, 0.0778], ["Ge", 0.1132, 0.0043, 0.5303], ["O", 0.7815, 0.5466, 0.0393], ["Ge", 0.4495, 0.2263, 0.5891], ["Ge", 0.1369, 0.7009, 0.723], ["O", 0.2565, 0.3168, 0.3571], ["O", 0.3516, 0.9728, 0.0162], ["O", 0.1872, 0.5772, 0.9734], ["O", 0.2286, 0.0563, 0.8326], ["O", 0.2663, 0.655, 0.6683], ["Ge", 0.4012, 0.6811, 0.1451], ["Dy", 0.1296, 0.3758, 0.2163], ["O", 0.4355, 0.7224, 0.5215], ["Ge", 0.6083, 0.685, 0.7684], ["Ge", 0.6786, 0.9975, 0.855], ["O", 0.8267, 0.2537, 0.2609], ["Ge", 0.2805, 0.4099, 0.4764], ["O", 0.9896, 0.4351, 0.9458], ["O", 0.0558, 0.7308, 0.2005], ["O", 0.8932, 0.1163, 0.0588], ["Ge", 0.0536, 0.5616, 0.9072], ["O", 0.6468, 0.1991, 0.1294], ["O", 0.63, 0.0938, 0.3433], ["O", 0.495, 0.7908, 0.0938], ["Ge", 0.9021, 0.1391, 0.2077], ["Ge", 0.3381, 0.1911, 0.3351], ["O", 0.557, 0.8711, 0.325], ["O", 0.7572, 0.4733, 0.3348], ["Dy", 0.1062, 0.804, 0.0206], ["O", 0.4331, 0.1904, 0.2222], ["O", 0.2422, 0.0895, 0.2954], ["O", 0.5738, 0.3281, 0.3324], ["Ge", 0.453, 0.3193, 0.872], ["Ge", 0.8709, 0.3898, 0.2946], ["Ge", 0.6135, 0.8531, 0.1937], ["Dy", 0.9559, 0.865, 0.288], ["Ge", 0.6738, 0.2463, 0.9936], ["Ge", 0.0098, 0.4468, 0.5241], ["O", 0.4096, 0.5646, 0.0594], ["O", 0.9751, 0.346, 0.624], ["O", 0.5004, 0.9618, 0.5278], ["O", 0.9914, 0.3976, 0.3808], ["Ge", 0.1538, 0.0825, 0.1785], ["O", 0.6728, 0.1405, 0.8895], ["O", 0.0691, 0.5726, 0.763], ["Ge", 0.737, 0.2331, 0.6011], ["O", 0.0478, 0.1853, 0.2165], ["O", 0.3722, 0.513, 0.4332], ["O", 0.7233, 0.927, 0.4879], ["O", 0.1028, 0.952, 0.1552], ["Dy", 0.8035, 0.7221, 0.0089], ["O", 0.3581, 0.8806, 0.6904], ["O", 0.3461, 0.3338, 0.5822], ["O", 0.0258, 0.9708, 0.9143], ["O", 0.1503, 0.7846, 0.8406], ["Ge", 0.9064, 0.9823, 0.0045], ["O", 0.5729, 0.3455, 0.9516], ["O", 0.9801, 0.6737, 0.9653], ["Ge", 0.9845, 0.2013, 0.6371], ["O", 0.91, 0.7376, 0.4064], ["O", 0.8603, 0.0183, 0.2675], ["O", 0.6824, 0.7376, 0.8776], ["O", 0.2595, 0.002, 0.5129], ["O", 0.4512, 0.6636, 0.2814], ["O", 0.1875, 0.5352, 0.2568]]}, "structure_after_r2scan": {"lattice_angstrom": [[12.125, 0.074, 0.076], [0.074, 11.99, -0.169], [0.076, -0.169, 11.495]], "sites_fractional": [["O", 0.5059, 0.3265, 0.7291], ["O", 0.1582, 0.4628, 0.527], ["O", 0.7183, 0.7786, 0.1717], ["O", 0.6284, 0.5403, 0.7743], ["Ge", 0.5967, 0.9723, 0.4256], ["Ge", 0.94, 0.7061, 0.5444], ["Ge", 0.1711, 0.6749, 0.2557], ["Ge", 0.8701, 0.4342, 0.0256], ["O", 0.2547, 0.3767, 0.0828], ["O", 0.0781, 0.1496, 0.5361], ["O", 0.0657, 0.9384, 0.4153], ["Ge", 0.3793, 0.9985, 0.6082], ["O", 0.5451, 0.9441, 0.8723], ["O", 0.7111, 0.9723, 0.7085], ["O", 0.775, 0.3057, 0.4791], ["Ge", 0.0865, 0.0375, 0.7994], ["Ge", 0.5785, 0.1922, 0.256], ["O", 0.2587, 0.7363, 0.1396], ["O", 0.0712, 0.7397, 0.5933], ["Ge", 0.3675, 0.6594, 0.408], ["O", 0.7826, 0.9373, 0.9362], ["Ge", 0.2935, 0.484, 0.9985], ["O", 0.401, 0.1268, 0.6821], ["Ge", 0.729, 0.8529, 0.6164], ["O", 0.2081, 0.1541, 0.0693], ["O", 0.2386, 0.7217, 0.3825], ["Ge", 0.3852, 0.747, 0.6621], ["O", 0.8487, 0.1443, 0.6237], ["O", 0.4592, 0.696, 0.7792], ["O", 0.8027, 0.311, 0.989], ["O", 0.9459, 0.421, 0.1624], ["O", 0.9282, 0.5575, 0.5562], ["O", 0.0178, 0.1653, 0.7814], ["Ge", 0.6714, 0.3898, 0.4211], ["O", 0.6298, 0.7509, 0.6406], ["O", 0.0844, 0.9605, 0.67], ["O", 0.4078, 0.1877, 0.9243], ["O", 0.5972, 0.4506, 0.5405], ["O", 0.3539, 0.4217, 0.8718], ["Ge", 0.2957, 0.1048, 0.9578], ["Ge", 0.4842, 0.9303, 0.0075], ["Ge", 0.6165, 0.4231, 0.6895], ["O", 0.4254, 0.1642, 0.4508], ["O", 0.7299, 0.3369, 0.7149], ["O", 0.6014, 0.193, 0.5717], ["O", 0.8524, 0.7829, 0.6441], ["O", 0.5813, 0.9755, 0.109], ["O", 0.9226, 0.8585, 0.0811], ["Ge", 0.1225, 0.0061, 0.5291], ["O", 0.787, 0.5475, 0.0393], ["Ge", 0.4559, 0.2289, 0.5918], ["Ge", 0.1416, 0.6991, 0.7169], ["O", 0.2635, 0.3167, 0.3524], ["O", 0.3495, 0.9775, 0.0129], ["O", 0.18, 0.5723, 0.973], ["O", 0.2227, 0.0676, 0.8348], ["O", 0.2705, 0.6623, 0.6549], ["Ge", 0.3943, 0.6856, 0.137], ["Dy", 0.1324, 0.3699, 0.2122], ["O", 0.4371, 0.7304, 0.5177], ["Ge", 0.6032, 0.686, 0.7735], ["Ge", 0.6794, 0.9988, 0.8533], ["O", 0.8284, 0.2583, 0.2585], ["Ge", 0.2851, 0.4116, 0.477], ["O", 0.9862, 0.4344, 0.9317], ["O", 0.0539, 0.7305, 0.2008], ["O", 0.8968, 0.1154, 0.061], ["Ge", 0.0515, 0.5593, 0.9004], ["O", 0.6537, 0.1904, 0.1264], ["O", 0.6325, 0.087, 0.342], ["O", 0.4854, 0.7946, 0.0866], ["Ge", 0.9049, 0.1403, 0.2147], ["Ge", 0.3428, 0.1888, 0.3333], ["O", 0.5399, 0.876, 0.3241], ["O", 0.7598, 0.4726, 0.3357], ["Dy", 0.1022, 0.8025, 0.0207], ["O", 0.4384, 0.1834, 0.2172], ["O", 0.246, 0.0879, 0.3008], ["O", 0.5782, 0.3233, 0.3302], ["Ge", 0.4527, 0.317, 0.8768], ["Ge", 0.8755, 0.3913, 0.2951], ["Ge", 0.6013, 0.8522, 0.1901], ["Dy", 0.9559, 0.8674, 0.2923], ["Ge", 0.6755, 0.2476, 0.9912], ["Ge", 0.0153, 0.4443, 0.5301], ["O", 0.4038, 0.5692, 0.0462], ["O", 0.9768, 0.3457, 0.6304], ["O", 0.5061, 0.9659, 0.5414], ["O", 0.9945, 0.3947, 0.3819], ["Ge", 0.1519, 0.0802, 0.1875], ["O", 0.6744, 0.1431, 0.8801], ["O", 0.0795, 0.5693, 0.7528], ["Ge", 0.7371, 0.2323, 0.6036], ["O", 0.0478, 0.1841, 0.2274], ["O", 0.3705, 0.5162, 0.4318], ["O", 0.7187, 0.9123, 0.4785], ["O", 0.1015, 0.953, 0.1535], ["Dy", 0.8027, 0.721, 0.0099], ["O", 0.3594, 0.8874, 0.7005], ["O", 0.3554, 0.3386, 0.5811], ["O", 0.0228, 0.965, 0.9127], ["O", 0.1568, 0.7818, 0.8397], ["Ge", 0.9041, 0.9803, 0.0057], ["O", 0.5702, 0.344, 0.9585], ["O", 0.9788, 0.6744, 0.9576], ["Ge", 0.9827, 0.2013, 0.6395], ["O", 0.9083, 0.7389, 0.4069], ["O", 0.8662, 0.0239, 0.2805], ["O", 0.6749, 0.741, 0.8863], ["O", 0.2668, 0.0049, 0.5174], ["O", 0.4451, 0.6654, 0.2754], ["O", 0.1765, 0.5328, 0.2563]]}, "run_times": ["r²SCAN and HSE06 on the channel's crystal in our DFT code (8 atoms): 8 s on 16 vCPUs (Intel Xeon).", "melt, quench and vibrations of the glass with PET-MAD, 6 runs (112 atoms): 1,043 to 1,981 s each on 4 vCPUs (AMD EPYC, Intel Xeon).", "r²SCAN relaxation of the glass in our DFT code, 6 runs (112 atoms): 235 to 755 s each on 16 vCPUs (Intel Xeon).", "levels of the glass in our DFT code, once with HSE06 and twice with dielectric-dependent PBE0, 6 runs (112 atoms): 383 to 974 s each on 16 vCPUs (AMD EPYC, Intel Xeon).", "melt and quench of the insulator on the channel with PET-MAD, 10 runs (286 atoms): 770 to 3,437 s each on 16 vCPUs (AMD EPYC, Intel Xeon).", "r²SCAN relaxation of the stack in our DFT code, 10 runs (382 atoms): 250 to 632 s each on 16 vCPUs (AMD EPYC, Intel Xeon)."]}